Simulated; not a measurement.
{"formula": "Y2Ni3RhP4", "space_group": "P-4m2", "property": "Bader charges", "method": {"name": "r²SCAN, with Bader's analysis of the density", "program": "our DFT code", "known_error": "In our tests on over 100 crystals, our DFT code's and VASP's mean charges of an element differed by 0.01 e in the median, and by about 0.3 e at most, in perchlorates, where our DFT code's match a calculation with all the electrons."}, "notes": ["Sites are numbered by element in the order of the structure's list, and are given only where an element's atoms differ by 0.05 e or more.", "A Bader charge is not an oxidation state: in a salt it's usually smaller, and in an alloy it also counts how the atoms share the space.", "Our own script averages the atoms' charges, and gives any maximum of the density on a bond between two like atoms of a non-metal or metalloid to those atoms.", "Electrons between the atoms, as in an electride, count as an atom's unless the density has a maximum there."], "caution": "The crystal's structure or ground state is in some doubt; see the notes after the results.", "structure": {"cell": {"a": 4.002, "c": 9.126}, "sites": [["Y", "2g", 0, 0.5, 0.2592], ["Ni", "1a", 0, 0, 0], ["Ni", "2g", 0, 0.5, 0.6144], ["Rh", "1b", 0.5, 0.5, 0], ["P", "1c", 0.5, 0.5, 0.5], ["P", "1d", 0, 0, 0.5], ["P", "2g", 0, 0.5, 0.8614]], "relaxed_in": "r²SCAN", "starting_structure": "a calculated one from the Alexandria database"}, "values": {"mean_charges_e": {"Y": 1.77, "Ni": -0.11, "Rh": -0.48, "P": -0.69}, "charges_of_unlike_sites_e": {"Ni1": 0.02, "Ni2": -0.17, "P1": -0.61, "P2": -0.61, "P3": -0.76}, "mean_basin_volumes_Å3": {"Y": 14.0, "Ni": 11.9, "Rh": 16.8, "P": 16.4}}, "ground_state": {"method": "r²SCAN", "program": "our DFT code", "energy_above_hull_meV_per_atom": 56, "magnetic_order": "ferromagnetic", "kind_of_order_is_decided_in_this_method": false}, "notes_on_the_results": {"notes": ["The remaining notes are on the crystal's structure and ground state.", "The magnetic order is undecided, since the lowest states are too close to rank with confidence. DFT often gives a metal weak moments that the real one lacks, so this one's may not be real."]}, "run_times": {"this_property": ["Our DFT code, r²SCAN single point with Bader charges (10 atoms, 576 k-points, spin-polarised): 2.9 min on 4 vCPUs (AMD EPYC)."]}}